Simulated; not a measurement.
{"formula": "La2Rh2Zn", "space_group": "P4/mbm", "property": "relaxed structure and formation energy", "method": {"name": "r²SCAN", "program": "dft", "known_error": "On alloys and other crystals with few anions or none in our tests, it missed measured formation enthalpies by 0.05 eV per atom and volumes by 1.5% on average. Its competing phases and elements may have used any of our builds. Put on one zero, their energies agreed within 0.13 meV per atom in nine of ten, but about one magnetic run in fifty ended in another state."}, "notes": ["A learned potential took the relaxation's first steps, and DFT finished it. No distortion of lower symmetry was looked for, except any that an order of spins or orbitals brings, so the crystal may be unstable against one.", "The hull is built from a list of measured and predicted phases of these elements, in the same method. Most of those were relaxed by a learned potential and then loosely by DFT, which in a few left the potential's cell as it was.", "In our tests the cohesive energies of 22 transition metals missed by 0.4 eV per atom on average, and a compound carries its elements' errors in proportion.", "The states at the Fermi level are averaged over about 0.1 eV.", "The formation energy is relative to double hcp La, fcc Rh and hcp Zn."], "values": {"formation_energy_eV_per_atom": -0.634, "energy_above_hull_meV_per_atom": 113, "cohesive_energy_eV_per_atom": 4.68, "band_gap_eV": 0.0, "states_at_fermi_level_per_eV_per_atom": 0.63, "unenhanced_sommerfeld_coefficient_mJ_per_K2_per_mol_of_atoms": 1.49, "density_g_per_cm3": 8.23, "volume_Å3_per_atom": 22.15, "magnetic_order": "none", "dimensions_of_bonding": 3, "is_polar": false, "nearest_neighbours_Å": {"La–Rh": 2.82, "Rh–Zn": 2.87}, "neighbours": {"La": "6 Rh (2 at 2.82 and 4 at 3.07 Å), 4 Zn at 3.40 Å and 7 La (1 at 3.62, 4 at 3.89 and 2 at 4.01 Å)", "Rh": "6 La (2 at 2.82 and 4 at 3.07 Å), 2 Zn at 2.87 Å and 1 Rh at 2.93 Å", "Zn": "4 Rh at 2.87 Å and 8 La at 3.40 Å [distorted cuboctahedron]"}, "lowest_mixture_of_other_formulas": [{"formula": "LaRhZn", "space_group": "Pnma", "share_of_atoms": 0.6, "formation_energy_eV_per_atom": -0.704, "structure_is_from": "the Materials Project"}, {"formula": "LaRh", "space_group": "P6_3/mmc", "share_of_atoms": 0.4, "formation_energy_eV_per_atom": -0.812, "structure_is_from": "Alexandria"}], "energy_above_that_mixture_meV_per_atom": 113}, "structure": {"cell": {"a": 7.435, "c": 4.007}, "sites": [["La", "4g", 0.1723, 0.6723, 0], ["Rh", "4h", 0.3605, 0.8605, 0.5], ["Zn", "2b", 0, 0, 0.5]], "relaxed_in": "r²SCAN", "before_relaxation": {"source": "a calculated one from the Alexandria database", "space_group": "P4/mbm", "cell": {"a": 7.548, "c": 3.963}, "sites": [["La", "4g", 0.1693, 0.6693, 0], ["Rh", "4h", 0.3596, 0.8596, 0.5], ["Zn", "2b", 0, 0, 0.5]]}}, "notes_on_the_results": {"notes": ["Another structure of this formula, one from Alexandria in space group C2/c, lies 92 meV per atom below the crystal. That structure has a formation energy of −0.725 eV per atom and 22.0 Å³ per atom, and is listed with 10 atoms in its primitive cell. On its own mesh of k-points, that structure's gap is zero in r²SCAN.", "The relaxed crystal is itself among the listed phases, one built by analogy with a form of La₂Rh₂Cd.", "No lower state came from starting with parallel or opposed spins."]}, "run_times": {"relaxation_and_ground_state": ["The learned potential PET-MAD, first guess at the structure, which DFT may not use (10 atoms): 13 s on 4 vCPUs (AMD EPYC).", "r²SCAN single point, 9 runs (10 atoms): from 15 s (54 k-points, spin-polarised) to 38 s (160 k-points, spin-polarised, light settings) on 4 vCPUs (Intel Xeon), summing to 4.0 min.", "r²SCAN single point, 3 runs (20 atoms, 96 k-points, spin-polarised, light settings): 11 to 18 s each on 16 vCPUs (Intel Xeon), summing to 46 s.", "r²SCAN relaxation (10 atoms, 225 k-points, 5 steps): 19 s on 16 vCPUs (Intel Xeon).", "r²SCAN single point with band energies (10 atoms, 192 k-points, bands at 128 k-points): 11 s on 16 vCPUs (Intel Xeon).", "Together these used 37 vCPU-minutes."]}}